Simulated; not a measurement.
{"formula": "Y2Co", "space_group": "C2/m", "property": "altermagnetism and spin splitting", "method": {"name": "r²SCAN", "program": "dft", "known_error": "Its classing of a given order agreed with a second analysis for all 137 antiferromagnets in our tests, so it is as sure as the calculated order and structure."}, "notes": ["The remaining notes are on the crystal's structure and ground state.", "r²SCAN puts the magnetic metals Cr, Fe and Co too low in energy beside many of their compounds, so one that has been made can seem unstable, most of all where that element is among its competing phases.", "r²SCAN can give a metal moments that are too large, or that the real one lacks, and can choose the wrong order."], "caution": "The crystal's structure or ground state is in some doubt; see the notes after the results.", "structure": {"cell": {"a": 12.48, "b": 3.602, "c": 8.14, "beta": 124.93}, "sites": [["Y", "4i", 0.0846, 0, 0.3954], ["Y", "4i", 0.3326, 0, 0.9234], ["Co", "4i", 0.3782, 0, 0.3067]], "relaxed_in": "r²SCAN", "starting_structure": "a calculated one from the Alexandria database"}, "values": {"is_altermagnet": false, "largest_spin_moment_within_a_sphere_μB": 1.31}, "ground_state": {"method": "r²SCAN", "program": "dft", "energy_above_hull_meV_per_atom": 26, "magnetic_order": "antiferromagnetic"}, "notes_on_the_results": {"notes": ["In the calculated order, spins are parallel out to 3.60 Å, and opposed in all of the Co–Co pairs at 4.49 Å and in none at 4.60 Å. The real crystal's pattern can be another.", "It isn't an altermagnet, since a translation takes one spin's atoms to the other's, which makes the two spins' bands the same at every k-point. None of the orders that were searched is one.", "The remaining notes are on the crystal's structure and ground state.", "Learned potentials relaxed some other structures of this formula and put them higher, and DFT didn't calculate them, so one may still be lower."]}}